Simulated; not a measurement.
{"formula": "Y2Au3Al5", "space_group": "Ibam", "property": "relaxed structure and formation energy", "method": {"name": "r²SCAN", "program": "our DFT code", "known_error": "On alloys and other crystals with few anions or none in our tests, it missed measured formation enthalpies by 0.05 eV per atom and volumes by 1.5% on average. Its competing phases and elements may have used any of our builds. Put on one zero, their energies agreed within 0.13 meV per atom in nine of ten, but about one magnetic run in fifty ended in another state."}, "notes": ["A learned potential took the relaxation's first steps, and DFT finished it. No distortion of lower symmetry was looked for, except any that an order of spins or orbitals brings, so the crystal may be unstable against one.", "The values with spin–orbit coupling rest on a further run, with no atom moved. All the others leave it out. In our tests on six compounds, our DFT code and VASP differed by 0.01 eV per atom on average in the coupling's effect on the formation energy.", "The hull is built from a list of measured and predicted phases of these elements, in the same method. Most of those were relaxed by a learned potential and then loosely by DFT, which in a few left the potential's cell as it was.", "In our tests the cohesive energies of 22 transition metals missed by 0.4 eV per atom on average, and a compound carries its elements' errors in proportion.", "The states at the Fermi level are averaged over about 0.1 eV.", "A label such as Au1 counts that element's sites, in the structure's order.", "The formation energy is relative to hcp Y (ferromagnetic in r²SCAN, unlike the real metal; the moments lower that metal by about 40 meV per Y atom), fcc Au and fcc Al.", "Our list of phases has no other structure of this formula, so none was compared."], "values": {"formation_energy_eV_per_atom": -0.733, "energy_above_hull_meV_per_atom": 7, "cohesive_energy_eV_per_atom": 4.38, "band_gap_eV": 0.0, "states_at_fermi_level_per_eV_per_atom": 0.36, "unenhanced_sommerfeld_coefficient_mJ_per_K2_per_mol_of_atoms": 0.85, "density_g_per_cm3": 7.75, "volume_Å3_per_atom": 19.36, "magnetic_order": "none", "formation_energy_with_spin_orbit_eV_per_atom": -0.764, "band_gap_with_spin_orbit_eV": 0.0, "states_at_fermi_level_with_spin_orbit_per_eV_per_atom": 0.35, "dimensions_of_bonding": 3, "is_polar": false, "nearest_neighbours_Å": {"Au–Al": 2.45, "Y–Al": 3.13}, "neighbours": {"Y": "10 Al at 3.13 to 3.46 Å and 6 Au at 3.17 to 3.54 Å", "Au1": "6 Al (4 at 2.56 and 2 at 2.87 Å), 2 Au at 3.03 Å and 4 Y at 3.54 Å [distorted cuboctahedron]", "Au2": "5 Al (1 at 2.45, 2 at 2.56 and 2 at 2.57 Å) and 4 Y (1 at 3.17, 2 at 3.26 and 1 at 3.29 Å)", "Al1": "4 Au at 2.57 Å, 4 Al (2 at 3.03 and 2 at 3.04 Å) and 4 Y at 3.38 Å [distorted cuboctahedron]", "Al2": "3 Au (2 at 2.56 and 1 at 2.87 Å), 5 Al (2 at 2.66, 2 at 3.03 and 1 at 3.04 Å) and 4 Y (2 at 3.36 and 2 at 3.46 Å) [distorted cuboctahedron]", "Al3": "3 Au (1 at 2.45 and 2 at 2.56 Å), 2 Al at 2.66 Å and 4 Y (1 at 3.13, 1 at 3.20 and 2 at 3.28 Å)"}, "lowest_mixture_of_other_formulas": [{"formula": "Y3Au4Al7", "space_group": "C2/m", "share_of_atoms": 0.764, "formation_energy_eV_per_atom": -0.75, "structure_is_from": "Alexandria"}, {"formula": "Y4Au9Al13", "space_group": "P-6m2", "share_of_atoms": 0.236, "formation_energy_eV_per_atom": -0.708, "structure_is_by_analogy": true}], "energy_above_that_mixture_meV_per_atom": 7}, "structure": {"cell": {"a": 10.82, "b": 11.814, "c": 6.058}, "sites": [["Y", "8j", 0.2401, 0.3699, 0], ["Au", "4a", 0, 0, 0.25], ["Au", "8j", 0.1296, 0.6292, 0], ["Al", "4b", 0.5, 0, 0.25], ["Al", "8g", 0, 0.2428, 0.25], ["Al", "8j", 0.1447, 0.1131, 0]], "relaxed_in": "r²SCAN", "before_relaxation": {"source": "a calculated one from the Open Quantum Materials Database", "space_group": "Ibam", "cell": {"a": 10.9, "b": 11.884, "c": 6.082}, "sites": [["Y", "8j", 0.2399, 0.3703, 0], ["Au", "4a", 0, 0, 0.25], ["Au", "8j", 0.1291, 0.6296, 0], ["Al", "4b", 0.5, 0, 0.25], ["Al", "8g", 0, 0.2415, 0.25], ["Al", "8j", 0.1456, 0.1136, 0]]}}, "notes_on_the_results": {"notes": ["The relaxed crystal is itself among the listed phases, one from OQMD.", "No lower state came from starting with parallel or opposed spins."]}, "run_times": {"relaxation_and_ground_state": ["The learned potential PET-MAD, first guess at the structure, which DFT may not use (20 atoms): 13 s on 4 vCPUs (AMD EPYC).", "Our DFT code, r²SCAN single point, 9 runs: from 16 s (20 atoms, 32 k-points, spin-polarised) to 2.4 min (40 atoms, 48 k-points, spin-polarised, light settings) on 4 vCPUs, summing to 6.4 min.", "Our DFT code, r²SCAN single point (20 atoms, 256 k-points): 8 s on 16 vCPUs (Intel Xeon 6975P-C).", "Our DFT code, r²SCAN single point (40 atoms, 48 k-points, spin-polarised, light settings): 3 s on one H100 GPU.", "Our DFT code, r²SCAN relaxation (20 atoms, 96 k-points, 4 steps): 22 s on 4 vCPUs (AMD EPYC 9R45).", "Our DFT code, r²SCAN single point with band energies (20 atoms, 144 k-points, bands at 117 k-points): 46 s on 4 vCPUs (AMD EPYC 9R45).", "Our DFT code, r²SCAN single point with density of states (20 atoms, 45 k-points, 360-point k-mesh for the density of states): 21 s on 4 vCPUs (Intel Xeon 6975P-C).", "Our DFT code, r²SCAN+SOC single point with density of states (20 atoms, 45 k-points, 360-point k-mesh for the density of states): 41 s on 16 vCPUs (AMD EPYC).", "Together these used 46 vCPU-minutes and 3 s of an H100."]}}